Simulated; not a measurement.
{"formula": "Bi3GaTe6", "space_group": "Cmc2_1", "property": "Bader charges", "method": {"name": "r²SCAN+rVV10, with Bader's analysis of the density", "program": "our DFT code", "known_error": "In our tests on over 100 crystals, our DFT code's and VASP's mean charges of an element differed by 0.01 e in the median, and by about 0.3 e at most, in perchlorates, where our DFT code's match a calculation with all the electrons."}, "notes": ["A Bader charge is not an oxidation state: in a salt it's usually smaller, and in an alloy it also counts how the atoms share the space.", "Our own script averages the atoms' charges, and gives any maximum of the density on a bond between two like atoms of a non-metal or metalloid to those atoms.", "The values leave out spin–orbit coupling.", "The remaining notes are on the crystal's structure and ground state.", "The ground state's band edges weren't searched for again with spin–orbit coupling, so its gap with that may be too wide. The ground state's two gaps alone don't show whether spin–orbit coupling has inverted the bands.", "Without spin–orbit coupling, the gap in r²SCAN+rVV10 of a compound of Pb, Bi or Po can be far wider than the real one, as it is in PbTe and Bi₂Te₃.", "With spin–orbit coupling a gap in r²SCAN+rVV10 is usually too narrow, unless the bands are inverted, so it needn't be nearer the real one than the gap without."], "caution": "The crystal's structure or ground state is in some doubt; see the notes after the results.", "structure": {"cell": {"a": 12.314, "b": 15.236, "c": 7.264}, "sites": [["Bi", "4a", 0, 0.0866, 0], ["Bi", "8b", 0.1815, 0.3962, 0.1365], ["Ga", "4a", 0, 0.3033, 0.6771], ["Te", "4a", 0, 0.2762, 0.3264], ["Te", "4a", 0, 0.4586, 0.8352], ["Te", "8b", 0.1675, 0.0411, 0.3157], ["Te", "8b", 0.1652, 0.2297, 0.8521]], "relaxed_in": "r²SCAN+rVV10", "starting_structure": "a guess, made by putting other elements into a known structure and scaling its cell"}, "values": {"mean_charges_e": {"Bi": 0.84, "Ga": 0.68, "Te": -0.53}, "mean_basin_volumes_Å3": {"Bi": 27.5, "Ga": 18.6, "Te": 39.9}}, "ground_state": {"method": "r²SCAN+rVV10", "program": "our DFT code", "energy_above_hull_meV_per_atom": 108, "magnetic_order": "none"}, "notes_on_the_results": {"notes": ["The remaining notes are on the crystal's structure and ground state.", "The crystal's relaxation moved far from the starting structure."]}, "run_times": {"this_property": ["Our DFT code, r²SCAN+rVV10 single point with Bader charges (20 atoms, 54 k-points): 37 s on 16 vCPUs (AMD EPYC)."]}}